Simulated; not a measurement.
{"material": "amorphous SiO₂/largely crystalline HfO₂ with an oxide layer of 75% Ca and 25% Sc", "family": "dipole layers between amorphous silica and largely crystalline hafnia", "design": {"dopant": "Ca", "codopant": "Sc", "share": 25}, "added_cations_1e14_per_cm2": {"Ca": 5.44, "Sc": 1.81}, "method": "Learned potentials made this structure. NEP89 quenched the two films, and PET-MAD relaxed them, and then, with every mass set to 25 u, melted the middle of the stack at 5000 K, held it at 3200 K for 4.5 ps, cooled it to 1400 K in 9 ps and then to 100 K, and relaxed it. r²SCAN at 500 eV (PAW, Γ point, dipole correction) then relaxed it for up to 12 steps, towards 0.12 eV/Å. Atoms tagged 0 stayed where the potentials put them, and those tagged 2 moved as one body. The undoped stacks' and crystalline oxides' values were calculated beforehand in the DFT code, with the same PAW files. A threshold shift is the vacuum step of a blank, which is the same stack with a layer of HfO₂, less this stack's.", "check_against_measurements": "This method missed its check: for six elements, differences between mean shifts were 0.32 V off, where 0.25 was allowed and predicting no change gives 0.44. That supports a large change's direction, and not its size. The other quantities are unchecked. No measured shift was compared for Ca. Measured with Sc alone, in other stacks: −0.05 V for a whole film of its oxide, with fixed charge taken out (Adachi et al., ECS Transactions 11(4), 157, 2007).", "limits": "There is no silicon channel, gate metal or fixed charge, and the layer was put at the interface by hand. The potentials have no explicit long-range electrostatics. PET-MAD's energies favour large dipoles more than r²SCAN's do, so it probably exaggerates differences between layers. The slab's free faces can set its gap. The melt's height is fixed by an assumed volume for each oxide, which the added thickness mostly repeats.", "note": "This is one small glass. Its step scatters from glass to glass by 0.6 to 1.2 V, depending on the layer, so only the mean of many is a prediction. A state's shares are as the DFT code divides it among the atoms, and another division would give other shares.", "zero_of_the_shifts": "The blank only adds HfO₂ to HfO₂, which should shift nothing, yet its vacuum step lies 0.26 ± 0.05 V from that of the stack with no layer, for an unknown cause. So the zero of these shifts is unsure by about that much, and those from the blank were mostly more negative than the measured ones.", "threshold_shift_of_all_cells_V": {"mean": -0.64, "standard_error": 0.078, "cells": 128, "mean_from_the_stack_with_no_layer": -0.376}, "r2SCAN": {"vacuum_step_hafnia_less_silica_eV": -0.865, "slab_gap_eV": 4.451, "highest_filled_state_shares": {"O": 0.95, "Si": 0.0, "Hf": 0.04, "Ca": 0.0, "Sc": 0.0}, "lowest_empty_state_shares": {"O": 0.42, "Si": 0.07, "Hf": 0.05, "Ca": 0.05, "Sc": 0.4}, "threshold_shift_V": -0.989, "largest_force_left_eV_per_angstrom": 0.502, "dopants": {"Ca": {"effective_coordination_number": 5.25, "oxygen_bond_angstrom": 2.371, "share_of_its_oxygens_on_Si": 0.67, "share_of_its_oxygens_on_Hf": 0.54}, "Sc": {"effective_coordination_number": 3.67, "oxygen_bond_angstrom": 2.011, "share_of_its_oxygens_on_Si": 0.89, "share_of_its_oxygens_on_Hf": 0.22}}, "Si_O_Si_bridges": 38, "oxygens_on_one_Si": 20, "O_O_bonds": 0}, "structure_from_the_learned_potentials": {"cell_angstrom": [10.5, 10.5, 29.0], "elements": "O O O O O O O O O O Si O O Si O Si O Si Si Si O O Si O Si Si O O O O O O O O O Si Si Si Si O O O O Si Si Si Si O O O O O O Si O Si Si Si O Si Si O O O Si O O O O O O O Hf O O Hf O O O Hf Hf O Hf O Hf Hf Hf Hf O Hf O O Hf O O O Hf Hf Hf O O O O O O O O O O O O Hf Hf O Hf Hf O O O Hf O O Hf O O O O O Hf O O O O O O Hf O O Hf O O O O Hf O O Ca Ca O O Sc Sc Ca O Ca O Ca O O O Ca", "tags": "00000010100110011001011100111000000101111111001101010010101110101011111111121122221111221121212211222221111222121122121111112121212212212211222211111111111111111", "positions_angstrom": [[5.554, 1.892, 6.455], [6.562, 4.452, 5.947], [10.26, 9.547, 7.893], [0.335, 1.472, 9.011], [4.855, 10.169, 7.82], [3.696, 0.195, 5.479], [10.399, 7.183, 13.55], [0.95, 10.071, 5.566], [9.897, 9.436, 17.446], [6.982, 8.707, 7.921], [5.445, 3.518, 6.749], [3.513, 4.156, 17.434], [8.044, 7.293, 16.064], [2.313, 3.588, 6.383], [0.058, 5.784, 8.158], [3.524, 7.338, 9.992], [1.332, 9.783, 12.784], [0.138, 5.9, 6.544], [1.889, 1.726, 8.615], [3.846, 3.719, 15.83], [4.656, 7.613, 8.725], [2.22, 6.604, 9.346], [4.879, 8.147, 14.528], [7.587, 3.442, 9.978], [2.177, 0.62, 5.939], [10.296, 10.442, 9.221], [6.776, 3.782, 12.499], [0.644, 0.123, 15.294], [7.434, 1.267, 11.467], [8.821, 9.131, 5.862], [3.919, 3.954, 6.292], [5.776, 3.847, 8.339], [0.394, 7.495, 6.194], [2.238, 0.575, 7.548], [6.264, 9.827, 5.679], [3.66, 2.022, 11.117], [7.304, 8.705, 6.307], [2.141, 9.878, 11.39], [0.834, 5.774, 9.612], [5.894, 7.003, 13.763], [8.791, 10.409, 9.787], [6.471, 5.681, 10.358], [3.119, 8.769, 10.705], [1.352, 3.669, 11.76], [7.601, 5.665, 6.389], [6.919, 4.729, 9.143], [7.556, 10.198, 10.839], [4.736, 4.909, 15.185], [7.612, 5.646, 8.012], [4.065, 6.435, 11.203], [9.173, 5.46, 5.943], [8.112, 9.453, 12.129], [2.057, 3.175, 7.93], [10.387, 9.056, 6.35], [0.935, 9.97, 10.293], [5.102, 0.3, 6.335], [8.134, 4.087, 13.504], [5.566, 8.991, 8.685], [1.08, 4.264, 10.241], [9.843, 0.122, 16.275], [6.784, 2.722, 11.192], [7.103, 7.134, 5.852], [7.718, 4.912, 14.838], [1.957, 2.213, 5.517], [10.333, 6.035, 12.406], [1.336, 4.87, 6.033], [6.179, 9.627, 10.122], [8.927, 5.215, 12.591], [2.98, 3.292, 11.881], [10.495, 6.51, 10.836], [3.053, 1.711, 9.687], [5.21, 2.402, 10.98], [4.9, 2.736, 18.187], [8.326, 4.333, 19.662], [4.801, 9.601, 19.601], [1.326, 7.158, 21.989], [3.067, 9.293, 17.774], [8.453, 1.696, 19.795], [8.326, 5.792, 23.464], [10.076, 4.493, 23.093], [4.828, 1.909, 21.992], [4.828, 5.79, 23.461], [10.152, 5.428, 19.381], [9.806, 1.401, 17.418], [3.087, 5.415, 19.386], [8.22, 8.064, 18.057], [6.574, 9.742, 23.091], [6.579, 4.496, 23.092], [8.198, 6.901, 19.801], [6.567, 0.16, 19.409], [6.575, 8.269, 21.699], [3.07, 6.792, 17.964], [1.325, 1.907, 21.993], [1.323, 6.846, 19.844], [1.325, 8.598, 23.514], [8.324, 0.54, 23.468], [6.349, 5.908, 15.961], [10.08, 0.292, 19.374], [10.074, 9.744, 23.092], [3.077, 3.019, 21.707], [10.076, 3.019, 21.705], [8.323, 8.599, 23.511], [4.83, 3.349, 23.518], [2.438, 3.197, 15.259], [1.186, 9.55, 19.416], [4.839, 6.874, 19.854], [6.684, 1.585, 17.904], [4.823, 0.54, 23.463], [10.076, 8.269, 21.702], [3.076, 8.27, 21.701], [1.092, 7.623, 16.067], [8.326, 7.157, 21.986], [4.731, 8.125, 18.147], [6.512, 9.338, 17.736], [4.825, 7.158, 21.987], [3.077, 4.493, 23.094], [1.211, 1.547, 19.793], [1.327, 5.788, 23.462], [5.017, 7.567, 16.07], [6.562, 5.447, 19.46], [8.525, 0.004, 15.335], [4.85, 4.288, 19.593], [1.402, 8.012, 18.018], [10.017, 6.886, 18.001], [8.327, 3.35, 23.518], [8.354, 9.604, 19.521], [10.073, 5.74, 21.506], [6.686, 4.217, 17.603], [8.326, 1.907, 21.993], [4.947, 1.595, 19.894], [1.325, 3.347, 23.521], [3.068, 0.491, 21.507], [1.381, 4.368, 19.307], [3.076, 5.742, 21.507], [10.072, 0.491, 21.508], [2.982, 0.201, 19.366], [4.826, 8.598, 23.515], [6.573, 0.492, 21.507], [8.324, 2.996, 18.161], [4.9, 2.462, 16.059], [1.323, 0.539, 23.466], [6.578, 5.742, 21.504], [6.579, 3.02, 21.704], [3.074, 9.745, 23.092], [3.354, 8.225, 14.061], [9.837, 4.198, 17.563], [9.482, 0.866, 12.94], [1.4, 2.862, 17.604], [6.447, 6.732, 17.913], [8.804, 2.715, 13.847], [1.43, 8.452, 14.35], [5.604, 5.771, 12.081], [6.319, 0.593, 15.848], [3.242, 1.556, 17.982], [9.933, 6.024, 15.834], [5.729, 9.512, 14.452], [2.048, 1.441, 13.941], [3.203, 0.636, 11.88], [0.666, 2.305, 12.241], [1.028, 4.952, 12.725], [7.821, 8.518, 14.097]]}, "structure_after_r2SCAN": {"cell_angstrom": [10.5, 10.5, 29.0], "elements": "O O O O O O O O O O Si O O Si O Si O Si Si Si O O Si O Si Si O O O O O O O O O Si Si Si Si O O O O Si Si Si Si O O O O O O Si O Si Si Si O Si Si O O O Si O O O O O O O Hf O O Hf O O O Hf Hf O Hf O Hf Hf Hf Hf O Hf O O Hf O O O Hf Hf Hf O O O O O O O O O O O O Hf Hf O Hf Hf O O O Hf O O Hf O O O O O Hf O O O O O O Hf O O Hf O O O O Hf O O Ca Ca O O Sc Sc Ca O Ca O Ca O O O Ca", "tags": "00000010100110011001011100111000000101111111001101010010101110101011111111121122221111221121212211222221111222121122121111112121212212212211222211111111111111111", "positions_angstrom": [[5.554, 1.892, 6.455], [6.562, 4.452, 5.947], [10.26, 9.547, 7.893], [0.335, 1.472, 9.011], [4.855, 10.169, 7.82], [3.696, 0.195, 5.479], [10.289, 7.029, 13.374], [0.95, 10.071, 5.566], [9.978, 9.026, 17.072], [6.982, 8.707, 7.921], [5.445, 3.518, 6.749], [3.794, 3.913, 16.929], [8.111, 6.986, 15.707], [2.313, 3.588, 6.383], [0.058, 5.784, 8.158], [3.532, 7.269, 9.938], [1.403, 9.68, 12.681], [0.138, 5.9, 6.544], [1.889, 1.726, 8.615], [3.965, 3.513, 15.317], [4.656, 7.613, 8.725], [2.257, 6.515, 9.266], [5.032, 8.06, 14.236], [7.665, 3.392, 9.855], [2.177, 0.62, 5.939], [10.296, 10.442, 9.221], [6.822, 3.597, 12.369], [0.963, -0.283, 15.176], [7.464, 1.177, 11.397], [8.821, 9.131, 5.862], [3.919, 3.954, 6.292], [5.776, 3.847, 8.339], [0.394, 7.495, 6.194], [2.238, 0.575, 7.548], [6.264, 9.827, 5.679], [3.756, 1.945, 11.044], [7.304, 8.705, 6.307], [2.197, 9.823, 11.294], [0.894, 5.669, 9.565], [6.004, 6.851, 13.493], [8.762, 10.448, 9.664], [6.393, 5.53, 10.422], [3.12, 8.729, 10.566], [1.53, 3.603, 11.764], [7.601, 5.665, 6.389], [6.919, 4.729, 9.143], [7.587, 10.141, 10.748], [4.827, 4.669, 14.529], [7.612, 5.646, 8.012], [3.996, 6.386, 11.189], [9.173, 5.46, 5.943], [8.27, 9.358, 11.939], [2.057, 3.175, 7.93], [10.387, 9.056, 6.35], [0.916, 9.964, 10.289], [5.102, 0.3, 6.335], [8.2, 3.753, 13.332], [5.566, 8.991, 8.685], [1.193, 4.178, 10.235], [10.042, -0.271, 15.948], [6.853, 2.62, 11.023], [7.103, 7.134, 5.852], [7.834, 4.653, 14.608], [1.957, 2.213, 5.517], [10.406, 5.826, 12.3], [1.336, 4.87, 6.033], [6.169, 9.601, 10.114], [9.193, 4.723, 12.447], [3.177, 3.264, 11.813], [10.522, 6.374, 10.767], [3.052, 1.659, 9.665], [5.291, 2.279, 10.783], [5.04, 2.352, 17.658], [8.448, 3.896, 19.243], [4.891, 9.237, 19.213], [1.433, 6.706, 21.539], [3.167, 8.931, 17.375], [8.501, 1.257, 19.341], [8.432, 5.34, 23.015], [10.183, 4.041, 22.644], [4.935, 1.456, 21.542], [4.935, 5.337, 23.011], [10.275, 4.996, 18.941], [9.935, 1.014, 17.03], [3.24, 5.009, 18.943], [8.321, 7.673, 17.713], [6.681, 9.289, 22.641], [6.685, 4.044, 22.642], [8.294, 6.448, 19.374], [6.691, -0.215, 18.942], [6.681, 7.817, 21.249], [3.202, 6.429, 17.566], [1.432, 1.455, 21.543], [1.434, 6.412, 19.418], [1.431, 8.146, 23.064], [8.43, 0.088, 23.018], [6.415, 5.713, 15.557], [10.194, -0.133, 18.97], [10.18, 9.291, 22.642], [3.184, 2.566, 21.257], [10.183, 2.567, 21.256], [8.43, 8.146, 23.061], [4.936, 2.897, 23.068], [2.49, 3.039, 14.885], [1.3, 9.151, 19.015], [4.955, 6.436, 19.435], [6.804, 1.165, 17.328], [4.929, 0.087, 23.014], [10.183, 7.816, 21.252], [3.182, 7.818, 21.252], [1.248, 7.191, 15.714], [8.432, 6.705, 21.536], [4.84, 7.777, 17.795], [6.646, 8.876, 17.446], [4.932, 6.705, 21.537], [3.184, 4.041, 22.644], [1.327, 1.149, 19.345], [1.433, 5.336, 23.012], [5.095, 7.354, 15.721], [6.663, 4.993, 19.025], [8.856, -0.35, 14.86], [4.956, 3.839, 19.15], [1.532, 7.604, 17.658], [10.132, 6.485, 17.607], [8.433, 2.898, 23.068], [8.487, 9.19, 19.156], [10.18, 5.288, 21.056], [6.792, 3.772, 17.205], [8.433, 1.454, 21.544], [5.077, 1.209, 19.383], [1.432, 2.894, 23.071], [3.175, 0.039, 21.057], [1.531, 3.972, 18.806], [3.183, 5.29, 21.057], [10.178, 0.038, 21.058], [3.096, -0.144, 18.896], [4.932, 8.145, 23.065], [6.68, 0.039, 21.057], [8.43, 2.592, 17.733], [4.973, 2.201, 15.442], [1.43, 0.086, 23.016], [6.684, 5.289, 21.054], [6.685, 2.568, 21.254], [3.181, 9.292, 22.642], [3.502, 8.203, 13.784], [9.943, 3.798, 17.133], [9.718, 0.637, 12.713], [1.484, 2.498, 17.14], [6.509, 6.31, 17.506], [8.588, 2.27, 13.789], [1.551, 8.226, 14.142], [5.366, 5.451, 12.121], [6.75, 0.775, 14.97], [3.345, 1.229, 17.478], [10.026, 5.666, 15.484], [5.944, 9.375, 14.173], [2.344, 1.08, 13.9], [3.309, 0.544, 11.797], [0.86, 2.234, 12.25], [1.244, 4.935, 12.686], [8.038, 8.207, 13.766]]}, "run_times": ["melt and quench of 2 cells with the learned potential PET-MAD, 64 runs (161 atoms): 2,062 to 7,058 s each on 4 vCPUs (AMD EPYC, Intel Xeon).", "r²SCAN relaxation, 128 runs (161 atoms): 92 to 856 s each on 16 vCPUs (AMD EPYC, Intel Xeon).", "HSE06 single point, 4 runs (161 atoms): 427 to 442 s each on 16 vCPUs (AMD EPYC)."]}